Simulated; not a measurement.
{"formula": "Cu2NiV3(PO4)6", "space_group": "P1", "property": "Bader charges", "method": {"name": "r²SCAN+U (U = 2.4 eV on Ni and 1 eV on V), with Bader's analysis of the density", "program": "our DFT code", "known_error": "In our tests on over 100 crystals, our DFT code's and VASP's mean charges of an element differed by 0.01 e in the median, and by about 0.3 e at most, in perchlorates, where our DFT code's match a calculation with all the electrons."}, "notes": ["Sites are numbered by element in the order of the structure's list, and are given only where an element's atoms differ by 0.05 e or more.", "A Bader charge is not an oxidation state: in a salt it's usually smaller, and in an alloy it also counts how the atoms share the space.", "Our own script averages the atoms' charges, and gives any maximum of the density on a bond between two like atoms of a non-metal or metalloid to those atoms.", "The remaining notes are on the crystal's structure and ground state.", "r²SCAN binds monovalent Cu in oxides too weakly against divalent Cu and the metal, by about 0.1 eV for each Cu atom in our test against measurement. So it makes Cu₂O unstable against CuO and Cu, though the real one is stable.", "r²SCAN+U can choose the wrong magnetic order, or give one to a crystal that really has none.", "With a U, an order of the d orbitals can distort a crystal far more than it really does."], "caution": "The crystal's structure or ground state is in some doubt; see the notes after the results.", "structure": {"cell": {"a": 8.217, "b": 8.256, "c": 8.513, "alpha": 92.46, "beta": 117.81, "gamma": 118.17}, "sites": [["Cu", "1a", 0, 0, 0], ["Cu", "1a", 0.0042, 0.5032, 0.5056], ["Ni", "1a", 0.7255, 0.1405, 0.8647], ["V", "1a", 0.293, 0.8634, 0.1483], ["V", "1a", 0.2954, 0.3609, 0.6519], ["V", "1a", 0.7235, 0.649, 0.364], ["P", "1a", 0.2183, 0.9573, 0.7587], ["P", "1a", 0.2225, 0.4537, 0.9729], ["P", "1a", 0.4922, 0.7497, 0.5405], ["P", "1a", 0.5272, 0.2533, 0.4728], ["P", "1a", 0.7963, 0.5526, 0.0397], ["P", "1a", 0.8034, 0.0487, 0.2599], ["O", "1a", 0.024, 0.7559, 0.5951], ["O", "1a", 0.055, 0.2584, 0.9654], ["O", "1a", 0.182, 0.9541, 0.924], ["O", "1a", 0.1877, 0.4364, 0.7766], ["O", "1a", 0.1948, 0.6218, 0.0105], ["O", "1a", 0.1997, 0.1226, 0.6946], ["O", "1a", 0.3091, 0.5888, 0.5616], ["O", "1a", 0.3399, 0.0883, 0.2797], ["O", "1a", 0.373, 0.809, 0.3799], ["O", "1a", 0.3999, 0.3219, 0.5144], ["O", "1a", 0.4274, 0.9756, 0.8142], ["O", "1a", 0.4522, 0.5104, 0.1238], ["O", "1a", 0.5758, 0.0104, 0.1916], ["O", "1a", 0.5758, 0.5152, 0.8806], ["O", "1a", 0.5912, 0.6588, 0.4813], ["O", "1a", 0.6536, 0.2019, 0.6275], ["O", "1a", 0.6843, 0.9062, 0.7277], ["O", "1a", 0.6936, 0.4117, 0.4344], ["O", "1a", 0.8263, 0.8966, 0.3456], ["O", "1a", 0.8285, 0.3937, 0.0155], ["O", "1a", 0.8331, 0.5914, 0.2374], ["O", "1a", 0.8406, 0.0452, 0.1009], ["O", "1a", 0.9763, 0.7544, 0.0547], ["O", "1a", 0.9782, 0.2503, 0.4223]], "relaxed_in": "r²SCAN+U (U = 2.4 eV on Ni and 1 eV on V)", "starting_structure": "a calculated one from the Materials Project"}, "values": {"mean_charges_e": {"Cu": 1.34, "Ni": 1.48, "V": 2.32, "P": 3.9, "O": -1.44}, "charges_of_unlike_sites_e": {"O1": -1.42, "O2": -1.46, "O3": -1.43, "O4": -1.42, "O5": -1.39, "O6": -1.42, "O7": -1.43, "O8": -1.42, "O9": -1.44, "O10": -1.38, "O11": -1.51, "O12": -1.46, "O13": -1.42, "O14": -1.42, "O15": -1.38, "O16": -1.51, "O17": -1.49, "O18": -1.43, "O19": -1.43, "O20": -1.51, "O21": -1.41, "O22": -1.47, "O23": -1.42, "O24": -1.43}, "mean_basin_volumes_Å3": {"Cu": 10.5, "Ni": 8.4, "V": 6.8, "P": 2.8, "O": 14.7}}, "ground_state": {"method": "r²SCAN+U", "program": "our DFT code", "energy_above_hull_meV_per_atom": 52, "magnetic_order": "ferrimagnetic", "kind_of_order_is_decided_in_this_method": false}, "notes_on_the_results": {"notes": ["The remaining notes are on the crystal's structure and ground state.", "The crystal's relaxation began in space group R3 with 36 atoms in the primitive cell, and didn't keep that symmetry.", "The magnetic order is undecided, since the lowest states are too close to rank with confidence.", "The crystal has moments on Cu, which has no U, and in our tests on such compounds so narrow a gap in r²SCAN+U was typically a seventh of HSE06's."]}, "run_times": {"this_property": ["Our DFT code, r²SCAN+U single point with Bader charges (36 atoms, 120 k-points, spin-polarised): 4.6 min on 16 vCPUs (AMD EPYC)."]}}